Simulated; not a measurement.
{"formula": "Y6C2PS3", "space_group": "C2/m", "property": "relaxed structure and formation energy", "method": {"name": "r²SCAN", "program": "dft", "known_error": "On compounds other than oxides and halides in our tests, it missed measured formation enthalpies by 0.06 eV per atom and volumes by 1.6% on average. Its competing phases and elements may have used any of our builds. Put on one zero, their energies agreed within 0.13 meV per atom in nine of ten, but about one magnetic run in fifty ended in another state."}, "notes": ["A learned potential took the relaxation's first steps, and DFT finished it. No distortion of lower symmetry was looked for, except any that an order of spins or orbitals brings, so the crystal may be unstable against one.", "The hull is built from a list of measured and predicted phases of these elements, in the same method. Most of those were relaxed by a learned potential and then loosely by DFT, which in a few left the potential's cell as it was.", "In our tests the cohesive energies of 22 transition metals missed by 0.4 eV per atom on average, and a compound carries its elements' errors in proportion.", "The states at the Fermi level are averaged over about 0.1 eV.", "A label such as Y1 counts that element's sites, in the structure's order.", "Our list of phases has no other structure of this formula, so none was compared."], "structure": {"cell": {"a": 6.604, "b": 11.436, "c": 6.751, "beta": 109.11}, "sites": [["Y", "4i", 0.2818, 0, 0.7807], ["Y", "8j", 0.2486, 0.3222, 0.7798], ["C", "4g", 0, 0.333, 0], ["P", "2a", 0, 0, 0], ["S", "2d", 0, 0.5, 0.5], ["S", "4h", 0, 0.1618, 0.5]], "relaxed_in": "r²SCAN", "before_relaxation": {"source": "a calculated one from the Alexandria database", "space_group": "C2/m", "cell": {"a": 6.616, "b": 11.445, "c": 6.766, "beta": 109.11}, "sites": [["Y", "4i", 0.2818, 0, 0.7807], ["Y", "8j", 0.2486, 0.3223, 0.7795], ["C", "4g", 0, 0.3328, 0], ["P", "2a", 0, 0, 0], ["S", "2d", 0, 0.5, 0.5], ["S", "4h", 0, 0.1614, 0.5]]}}, "values": {"formation_energy_eV_per_atom": -1.739, "energy_above_hull_meV_per_atom": 9, "cohesive_energy_eV_per_atom": 6.09, "band_gap_eV": 0.0, "states_at_fermi_level_per_eV_per_atom": 0.16, "unenhanced_sommerfeld_coefficient_mJ_per_K2_per_mol_of_atoms": 0.39, "density_g_per_cm3": 4.72, "volume_Å3_per_atom": 20.07, "magnetic_order": "none", "dimensions_of_bonding": 3, "is_polar": false, "nearest_neighbours_Å": {"Y–C": 2.55, "Y–P": 2.73, "Y–S": 2.73}, "neighbours": {"Y1": "2 C at 2.55 Å, 3 S (1 at 2.73 and 2 at 2.86 Å), 1 P at 2.73 Å and 7 Y (1 at 3.39, 2 at 3.66 and 4 at 3.69 Å) [YC₂S₃P octahedron, angles 81 to 97°]", "Y2": "2 C at 2.55 Å, 1 P at 2.74 Å, 3 S (1 at 2.76, 1 at 2.89 and 1 at 2.90 Å) and 7 Y (1 at 3.40, 2 at 3.66 and 4 at 3.69 Å) [YC₂PS₃ octahedron, angles 82 to 97°]", "C": "6 Y at 2.55 Å", "P": "6 Y (2 at 2.73 and 4 at 2.74 Å)", "S1": "6 Y (2 at 2.73 and 4 at 2.89 Å)", "S2": "6 Y (2 at 2.76, 2 at 2.86 and 2 at 2.90 Å)"}, "lowest_mixture_of_other_formulas": [{"formula": "Y2CS", "space_group": "R-3m", "share_of_atoms": 0.444, "formation_energy_eV_per_atom": -1.54, "structure_is_from": "Alexandria"}, {"formula": "Y3CS2", "space_group": "C2/m", "share_of_atoms": 0.333, "formation_energy_eV_per_atom": -1.829, "structure_is_by_analogy": true}, {"formula": "Y4P3S", "space_group": "I4/mmm", "share_of_atoms": 0.222, "formation_energy_eV_per_atom": -2.04, "structure_is_from": "Alexandria"}], "energy_above_that_mixture_meV_per_atom": 9}, "notes_on_the_results": {"notes": ["Through its 2 C, 1 P and 3 S, each Y shares edges with 12 Y, and corners with 6 Y (Y–C/S/P–Y 173 to 180°).", "The formation energy is relative to hcp Y (ferromagnetic in r²SCAN, unlike the real metal; the moments lower that metal by about 40 meV per Y atom), graphite, black P (measured enthalpies usually start from red P or else from white P, which lies higher) and orthorhombic S₈.", "No lower state came from starting with parallel spins."]}, "run_times": {"relaxation_and_ground_state": ["The learned potential PET-MAD, first guess at the structure, which DFT may not use (12 atoms): 12 s on 4 vCPUs (AMD EPYC).", "r²SCAN single point, 2 runs (12 atoms): 10 s (36 k-points, spin-polarised) and 12 s (135 k-points, light settings) on 4 vCPUs (AMD EPYC).", "r²SCAN single point, 3 runs (12 atoms): from 8 s (135 k-points, spin-polarised, light settings) to 16 s (448 k-points) on 16 vCPUs (AMD EPYC), summing to 33 s.", "r²SCAN relaxation (12 atoms, 180 k-points, 5 steps): 20 s on 16 vCPUs (AMD EPYC).", "r²SCAN single point with band energies (12 atoms, 192 k-points, bands at 269 k-points): 17 s on 16 vCPUs (AMD EPYC).", "Together these used 21 vCPU-minutes."]}}